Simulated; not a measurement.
{"formula": "ZrP2Se6", "space_group": "R3", "property": "orbital make-up of the electronic states", "method": {"name": "r²SCAN+rVV10, with Löwdin's projections of the states", "program": "our DFT code", "known_error": "In our tests on 61 crystals, our DFT code and VASP agreed within 0.05 eV on a centre and 1 point on a share nine times in ten, but another choice of orbitals often changes a share by 10 to 60% of itself, and typically moves a centre by 0.1 eV, or by 0.3 for an early metal's d and 0.7 for a metal's p."}, "notes": ["Our DFT code projects the states on free atoms' orbitals, made orthogonal by Löwdin's method, and our own script averages over energy, so counts and shares are approximate.", "A shell's centre is the mean energy of the middle 80% of its filled states, over all its element's atoms, and its marks are the means around their 10% and 90% points. Its count includes its share of the bonds, so a formally empty shell has one too.", "Energies are from the valence-band top, and states are counted down to −17 eV. A shell may have gaps between its marks, so its centre is a mean and needn't be a level. Weight in a distant band can pull a mark far out, and the centre too.", "The shares of the highest filled and the lowest empty state are means over any states that are degenerate with them. Those within 0.3 eV can differ, since a flatter band nearby can outweigh that state.", "The rest of the states lies in shells that aren't named, such as most elements' outer s, or in no orbital, as between the atoms. Most metals' empty p shells aren't projected on, so their neighbours' counts and shares take in part of that weight.", "These states are calculated without spin–orbit coupling, which would split Se 4p.", "The remaining notes are on the crystal's structure and ground state.", "The gap in r²SCAN+rVV10 is typically 20 to 30% too narrow, by our tests."], "structure": {"cell": {"a": 6.484, "c": 20.136}, "sites": [["Zr", "3a", 0, 0, 0], ["P", "3a", 0, 0, 0.2771], ["P", "3a", 0, 0, 0.387], ["Se", "9b", 0.0028, 0.3598, 0.752], ["Se", "9b", 0.0066, 0.6397, 0.5794]], "relaxed_in": "r²SCAN+rVV10", "starting_structure": "a calculated one from the Alexandria database"}, "values": {"filled_shells": {"Zr 4d": {"electrons_per_atom": 2.6, "centre_eV": null, "lower_mark_eV": null, "upper_mark_eV": -0.7}, "P 3p": {"electrons_per_atom": 3.0, "centre_eV": null, "lower_mark_eV": null, "upper_mark_eV": -2.6}, "Se 4p": {"electrons_per_atom": 4.4, "centre_eV": -2.09, "lower_mark_eV": -5.4, "upper_mark_eV": -0.4}}, "shares_within_0.3_eV_of_the_valence_band_top_percent": {"Se 4p": 93, "Zr 4d": 2, "P 3p": 2, "the rest": 3}, "shares_within_0.3_eV_of_the_conduction_band_bottom_percent": {"Zr 4d": 52, "Se 4p": 30, "P 3p": 8, "the rest": 10}, "shares_of_the_highest_filled_state_percent": {"Se 4p": 95, "P 3p": 1, "Zr 4d": 1, "the rest": 3}, "shares_of_the_lowest_empty_state_percent": {"Zr 4d": 49, "Se 4p": 31, "P 3p": 9, "the rest": 11}}, "ground_state": {"method": "r²SCAN+rVV10", "program": "our DFT code", "energy_above_hull_meV_per_atom": 0, "magnetic_order": "none"}, "notes_on_the_results": {"notes": ["Part of Zr 4d lies far down, among the s bands, which pull its lower mark down to −8.8 eV, and can pull its centre too, which comes out at −2.43 eV, so neither is given as a value.", "Part of P 3p lies far down, among the s bands, which pull its lower mark down to −12.8 eV, and can pull its centre too, which comes out at −6.32 eV, so neither is given as a value."]}, "run_times": {"this_property": ["Our DFT code, r²SCAN+rVV10 single point with density of states (9 atoms, 5×5×5 k-mesh, 10×10×10 k-mesh for the density of states): 30 s on 16 vCPUs (AMD EPYC)."]}}